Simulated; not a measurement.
{"formula": "Ag2In2TeS3", "space_group": "C2", "property": "second-order optical susceptibility", "method": {"name": "r²SCAN perturbation theory to third order, for the electrons at low frequency with the ions held, on the structure from r²SCAN+rVV10", "program": "The DFT code, with our own scripts for the figures over directions", "known_error": "In our tests on CdTe, ZnGeP₂, GaAs and ZnO, whose gaps in r²SCAN are under 1.5 eV, the largest entries were 1.2, 1.2, 1.35 and 3.2 times those measured with infrared light (ZnO's by Zu et al., arXiv:2304.14532), and a smaller entry was far rougher."}, "notes": ["The response has local fields but no excitons, and keeps r²SCAN's own gap, which is about 0.8 eV on its k-mesh, though a mesh can miss the band edges.", "d is half of χ⁽²⁾, in Voigt's notation with x along a, y along b and z normal to both. Symmetry, and Kleinman's at low frequency, gives the entries that aren't listed, and all change sign in the inverted crystal.", "A powder's d is Kurtz and Perry's root mean square over orientations, which ignores phase matching. The largest d is a size, without its sign.", "The values leave out spin–orbit coupling.", "The remaining notes are on the crystal's structure and ground state.", "r²SCAN+rVV10 puts Cu's and Ag's filled d levels too high, so such a compound's gap is typically 0.6 to 1.1 eV too narrow, and can close."], "values": {"powder_d_pm_per_V": 33.1, "largest_d_with_pump_and_harmonic_polarised_alike_pm_per_V": 59.4, "light_polarised_for_that_d": "at θ = 46° from z and φ = 59° from x", "d_pm_per_V": {"d23": 35.9, "d14": 23.6, "d22": 16.5, "d16": 3.94}, "refractive_indices_for_light_polarised": {"at θ = 63° from z and φ = 180° from x": 2.696, "along b": 2.716, "at θ = 27° from z and φ = 0° from x": 2.758}, "miller_ratio_pm_per_V": 0.125}, "structure": {"cell": {"a": 13.012, "b": 5.93, "c": 6.091, "beta": 116.75}, "sites": [["Ag", "4c", 0.1423, 0, 0.8636], ["In", "4c", 0.1276, 0.4635, 0.3885], ["Te", "2a", 0, 0.7439, 0], ["S", "2b", 0, 0.2295, 0.5], ["S", "4c", 0.2488, 0.2185, 0.2667]], "relaxed_in": "r²SCAN+rVV10", "starting_structure": "a calculated one, made by putting other elements into a structure from the Materials Project or the Crystallography Open Database and relaxing it with the learned potential PET-OMat"}, "ground_state": {"method": "r²SCAN+rVV10", "program": "dft", "energy_above_hull_meV_per_atom": 43, "magnetic_order": "none"}, "notes_on_the_results": {"notes": ["Miller's ratio is the powder's d over the cube of the mean linear susceptibility. The run bounds its own numerical error at 0.04 pm/V in an entry of d."]}, "run_times": {"this_property": ["r²SCAN DFPT Raman tensors and χ⁽²⁾ with their ground state (8 atoms, 4×4×4 k-mesh, 7×7×7 k-mesh for the density and further k-points of its own for the field's response): 12 min on 16 vCPUs (AMD EPYC)."]}}